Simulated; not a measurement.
{"formula": "ScZrCu6", "space_group": "Pmm2", "property": "relaxed structure and formation energy", "method": {"name": "r²SCAN", "program": "dft", "known_error": "On alloys and other crystals with few anions or none in our tests, it missed measured formation enthalpies by 0.05 eV per atom and volumes by 1.5% on average. Its competing phases and elements may have used any of our builds. Put on one zero, their energies agreed within 0.13 meV per atom in nine of ten, but about one magnetic run in fifty ended in another state."}, "notes": ["A learned potential took the relaxation's first steps, and DFT finished it. No distortion of lower symmetry was looked for, except any that an order of spins or orbitals brings, so the crystal may be unstable against one.", "The hull is built from a list of measured and predicted phases of these elements, in the same method. Most of those were relaxed by a learned potential and then loosely by DFT, which in a few left the potential's cell as it was.", "In our tests the cohesive energies of 22 transition metals missed by 0.4 eV per atom on average, and a compound carries its elements' errors in proportion.", "The states at the Fermi level are averaged over about 0.1 eV.", "A label such as Cu1 counts that element's sites, in the structure's order.", "The formation energy is relative to hcp Sc (ferromagnetic in r²SCAN, unlike the real metal; the moments lower that metal by about 40 meV per Sc atom), ω-Zr (lower in r²SCAN than its usual form) and fcc Cu.", "Our list of phases has no other structure of this formula, so none was compared."], "values": {"formation_energy_eV_per_atom": -0.162, "energy_above_hull_meV_per_atom": 41, "cohesive_energy_eV_per_atom": 4.3, "band_gap_eV": 0.0, "states_at_fermi_level_per_eV_per_atom": 0.47, "unenhanced_sommerfeld_coefficient_mJ_per_K2_per_mol_of_atoms": 1.12, "density_g_per_cm3": 7.65, "volume_Å3_per_atom": 14.04, "magnetic_order": "none", "dimensions_of_bonding": 3, "is_polar": true, "nearest_neighbours_Å": {"Cu–Cu": 2.51, "Sc–Cu": 2.67, "Zr–Cu": 2.69}, "neighbours": {"Sc": "12 Cu at 2.67 to 2.78 Å [anticuboctahedron]", "Zr": "12 Cu at 2.69 to 2.78 Å [anticuboctahedron]", "Cu1": "8 Cu (2 at 2.51, 4 at 2.72 and 2 at 2.83 Å), 2 Zr at 2.73 Å and 2 Sc at 2.78 Å [anticuboctahedron]", "Cu2": "8 Cu (2 at 2.51, 4 at 2.71 and 2 at 2.80 Å), 2 Sc at 2.72 Å and 2 Zr at 2.78 Å [anticuboctahedron]", "Cu3": "8 Cu at 2.51 to 2.83 Å, 2 Sc at 2.67 and 2.72 Å and 2 Zr at 2.74 Å [anticuboctahedron]", "Cu4": "8 Cu at 2.51 to 2.87 Å, 2 Zr at 2.69 and 2.72 Å and 2 Sc at 2.73 Å [anticuboctahedron]"}, "shortest_distances_of_other_pairs_Å": {"Sc–Zr": 3.81}, "lowest_mixture_of_other_formulas": [{"formula": "Sc2Cu7", "space_group": "C2/m", "share_of_atoms": 0.5, "formation_energy_eV_per_atom": -0.219, "structure_is_from": "our own calculations"}, {"formula": "Zr3Cu8", "space_group": "Pnma", "share_of_atoms": 0.458, "formation_energy_eV_per_atom": -0.181, "structure_is_from": "the Materials Project"}, {"formula": "ScCu2", "space_group": "I4/mmm", "share_of_atoms": 0.042, "formation_energy_eV_per_atom": -0.245, "structure_is_from": "the Materials Project"}], "energy_above_that_mixture_meV_per_atom": 41}, "structure": {"cell": {"a": 4.417, "b": 5.541, "c": 4.589}, "sites": [["Sc", "1a", 0, 0, 0], ["Zr", "1d", 0.5, 0.5, 0.3025], ["Cu", "1b", 0, 0.5, 0.9528], ["Cu", "1c", 0.5, 0, 0.3442], ["Cu", "2g", 0, 0.2539, 0.4934], ["Cu", "2h", 0.5, 0.2409, 0.8069]], "relaxed_in": "r²SCAN", "before_relaxation": {"source": "a calculated one from the Open Quantum Materials Database", "space_group": "Pmm2", "cell": {"a": 4.452, "b": 5.58, "c": 4.606}, "sites": [["Sc", "1a", 0, 0, 0], ["Zr", "1d", 0.5, 0.5, 0.3016], ["Cu", "1b", 0, 0.5, 0.9549], ["Cu", "1c", 0.5, 0, 0.3406], ["Cu", "2g", 0, 0.2556, 0.4916], ["Cu", "2h", 0.5, 0.2391, 0.8072]]}}, "notes_on_the_results": {"notes": ["The relaxed crystal is itself among the listed phases, one from OQMD.", "No lower state came from starting with parallel or opposed spins."]}, "run_times": {"relaxation_and_ground_state": ["The learned potential PET-MAD, first guess at the structure, which DFT may not use (8 atoms): 9 s on 4 vCPUs (AMD EPYC).", "r²SCAN single point, 8 runs (8 atoms): from 12 s (300 k-points, light settings) to 32 s (784 k-points) on 4 vCPUs (AMD EPYC), summing to 2.7 min.", "r²SCAN single point, 4 runs (16 atoms, spin-polarised, light settings): from 14 s to 22 s (both of those: 144 k-points) on 16 vCPUs (AMD EPYC), summing to 69 s.", "r²SCAN relaxation, 2 runs (8 atoms): 11 s (784 k-points, 4 steps) and 12 s (336 k-points, 6 steps) on 16 vCPUs (AMD EPYC).", "r²SCAN single point with band energies (8 atoms, 360 k-points, bands at 338 k-points): 15 s on 16 vCPUs (AMD EPYC).", "Together these used 40 vCPU-minutes."]}}